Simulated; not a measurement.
{"material": "amorphous Si₇₄Ti₁₅B₁₁ oxide", "family": "silicate glasses and oxynitrides", "design": {"base": "Si", "second": "Ti", "second_percent": 15, "third": "B", "third_percent": 11, "fourth": null, "fourth_percent": 0, "nitrogen": 0}, "nominal_atomic_percent": {"B": 3.74, "O": 66.04, "Si": 25.13, "Ti": 5.09}, "method": "One cell of this glass, which learned potentials quenched from the melt and DFT then relaxed. One cell's values scatter about the glass's. Springs kept the hot anions from pairing. So fast a quench leaves more disorder than a real glass has, and the composition may really crystallise or unmix. VASP then calculated the cells in r²SCAN+rVV10 at one k-point, without spin. A cell counts as relaxed if no force is over 0.15 eV/Å. A learned potential proposes how the ions follow a strain or a field, and directions in which it slides are pinned. That can leave one cell's modulus a fifth too high. The moduli are Voigt's averages, an upper bound. Neighbours are counted within 1.32 times the cation's usual distance to its three nearest anions, and their means are over the cations. The mean bond length averages each kind of bond's median. The formation energy is from the elements' crystals and molecules, whose runs had their own cutoff and k-meshes, with no correction. The electrons' responses are plain r²SCAN's. The spectrum is of independent electrons on a finer mesh, with the empty bands raised by HSE06's shift. Tauc's line is fitted where α is 30,000 to 200,000 per cm, and no gap is given where it ends well below the cells' lowest transitions. The index is at 633 nm, from ε∞ in a finite field, with that spectrum's dispersion.", "check_against_measurements": {"summary": "Against measurements on dense films and bulk glasses of oxides and oxynitrides, this method's mean error, and its root-mean-square error in a change, were: density 1% low and 5% (45 cases); Young's modulus 18% low and 21% (29 cases); index 1% high and 3% (34 cases); dielectric constant κ 3% low and 37% (76 cases); Tauc gap 13% low and 23% (31 cases, and 1 with no value). Over amorphous materials of all sorts, they were 1% high and 2% for 50 bond lengths, and 1% high and 13% for 53 coordination numbers. No formation energy or thermal conductivity was compared.", "properties": {"density": {"bar": "met", "least_change_taken_as_resolved": "12%"}, "Young's modulus": {"bar": "missed, with an error in a change of 21% (23% among films), against a bar of 11% and 64% for predicting no change", "least_change_taken_as_resolved": "26%"}, "refractive index": {"bar": "missed, with an error in a change of 4.1% among films, against a bar of 3.5% and 19% for predicting no change", "least_change_taken_as_resolved": "7%"}, "dielectric constant κ": {"bar": "missed, with an error in a change of 37% (45% among films), against a bar of 15% and 90% for predicting no change", "least_change_taken_as_resolved": "57%"}, "Tauc gap": {"bar": "missed, with an error in a change of 23%, against a bar of 9% and 39% for predicting no change", "least_change_taken_as_resolved": "26%"}, "mean bond length": {"bar": "missed, with an error in a change of 2.7% among films, against a bar of 2% and 22% for predicting no change", "least_change_taken_as_resolved": "4%"}, "mean coordination number": {"bar": "missed, with an error in a change of 13% (15% among films), against a bar of 10% and 69% for predicting no change", "least_change_taken_as_resolved": "17%"}}}, "atoms_in_the_cell": {"B": 4, "O": 66, "Si": 25, "Ti": 5}, "density_g_per_cm3": 2.405, "youngs_modulus_gpa": 64.849, "mean_coordination": 3.941, "mean_bond_length_angstrom": 1.63, "formation_energy_ev_per_atom": -2.963, "static_dielectric_constant": 4.961, "refractive_index": 1.578, "bulk_modulus_gpa": 34.724, "shear_modulus_gpa": 27.276, "electronic_dielectric_constant": 2.441, "hse06_gap_between_levels_at_gamma_ev": 4.619, "failures": [], "structure_from_the_learned_potential": {"cubic_cell_side_angstrom": 11.232, "positions_angstrom": {"B": [[5.611, 4.864, 2.986], [0.571, 4.063, 6.394], [4.715, 8.985, 7.789], [8.111, 7.494, 8.508]], "O": [[6.533, 3.865, 2.795], [9.608, 1.903, 4.904], [2.601, 6.127, 9.063], [7.297, 1.659, 1.613], [4.716, 7.697, 8.248], [11.069, 7.806, 3.938], [9.104, 3.542, 2.203], [8.403, 4.894, 8.714], [4.05, 7.598, 4.776], [1.258, 2.113, 0.749], [4.968, 7.618, 10.887], [9.148, 8.854, 2.591], [1.3, 10.498, 7.807], [0.427, 7.228, 10.176], [5.317, 5.658, 1.913], [1.595, 9.102, 5.525], [2.993, 9.94, 1.088], [5.357, 11.067, 1.731], [7.415, 7.709, 1.022], [10.221, 0.695, 7.903], [2.443, 5.748, 3.98], [1.375, 1.599, 8.902], [8.548, 7.475, 4.725], [2.48, 8.762, 10.06], [6.449, 0.441, 6.174], [5.235, 8.392, 2.592], [5.016, 5.104, 4.219], [5.827, 9.426, 4.967], [9.401, 7.581, 8.909], [9.723, 0.7, 10.4], [1.241, 4.719, 7.364], [3.522, 5.689, 6.413], [7.623, 3.844, 0.179], [0.899, 1.221, 6.199], [5.805, 9.765, 7.997], [10.583, 3.181, 10.454], [5.236, 5.42, 9.592], [9.354, 6.199, 2.592], [3.387, 0.052, 10.15], [1.085, 3.839, 5.141], [4.508, 2.754, 10.196], [9.614, 5.878, 10.947], [3.681, 10.1, 3.612], [4.904, 0.992, 8.161], [0.73, 1.463, 3.21], [10.322, 8.577, 6.307], [1.484, 7.936, 7.794], [7.616, 0.187, 8.573], [3.562, 3.845, 8.227], [7.214, 11.217, 3.604], [6.167, 3.462, 8.199], [7.838, 7.725, 7.191], [9.643, 8.596, 0.044], [7.778, 10.372, 1.071], [8.515, 2.497, 8.942], [3.622, 9.491, 7.144], [0.929, 10.921, 10.838], [10.559, 3.618, 6.719], [9.42, 4.544, 4.577], [7.096, 7.28, 9.391], [0.197, 4.712, 2.843], [3.179, 1.066, 2.262], [10.851, 10.42, 4.49], [2.416, 3.417, 2.844], [8.0, 3.361, 6.443], [8.239, 9.912, 5.714]], "Si": [[1.751, 7.505, 9.327], [9.827, 4.717, 3.023], [8.999, 0.939, 8.987], [2.35, 10.187, 10.848], [4.659, 8.87, 4.02], [7.75, 3.606, 8.01], [3.794, 6.01, 4.839], [6.94, 10.595, 5.06], [0.61, 0.719, 7.711], [7.577, 3.243, 1.683], [9.382, 3.333, 5.627], [1.894, 2.012, 2.222], [0.063, 8.963, 5.053], [8.489, 8.92, 1.124], [10.061, 7.316, 10.364], [4.946, 3.922, 9.132], [3.813, 10.834, 2.158], [1.533, 4.455, 3.703], [6.915, 0.152, 2.01], [5.51, 7.017, 9.492], [2.734, 5.176, 7.735], [6.207, 0.086, 7.743], [2.026, 9.26, 7.07], [9.531, 7.552, 3.44], [8.726, 8.407, 6.039]], "Ti": [[5.704, 7.302, 1.276], [3.548, 1.527, 9.214], [9.112, 4.241, 10.353], [0.21, 1.498, 10.616], [11.134, 0.942, 4.689]]}}, "structure_relaxed_by_dft": {"cubic_cell_side_angstrom": 11.211, "positions_angstrom": {"B": [[5.616, 4.856, 2.96], [0.553, 4.04, 6.366], [4.718, 8.953, 7.766], [8.102, 7.5, 8.524]], "O": [[6.554, 3.875, 2.736], [9.512, 1.854, 4.937], [2.597, 6.105, 9.042], [7.276, 1.649, 1.576], [4.727, 7.661, 8.221], [11.013, 7.762, 3.909], [9.115, 3.526, 2.117], [8.434, 4.915, 8.699], [4.083, 7.553, 4.749], [1.27, 2.097, 0.692], [4.943, 7.681, 10.87], [9.049, 8.832, 2.622], [1.33, 10.466, 7.734], [0.455, 7.247, 10.171], [5.302, 5.676, 1.908], [1.604, 9.037, 5.467], [2.941, 9.889, 1.098], [5.295, 11.084, 1.695], [7.414, 7.655, 0.973], [10.275, 0.694, 8.043], [2.443, 5.734, 3.969], [1.472, 1.59, 8.858], [8.507, 7.436, 4.751], [2.51, 8.758, 9.994], [6.456, 0.449, 6.2], [5.338, 8.422, 2.61], [5.015, 5.057, 4.197], [5.821, 9.413, 5.018], [9.394, 7.586, 8.931], [9.644, 0.74, 10.498], [1.259, 4.644, 7.349], [3.531, 5.645, 6.399], [7.622, 3.818, 0.107], [0.842, 1.236, 6.171], [5.782, 9.758, 8.026], [10.63, 3.172, 10.314], [5.212, 5.431, 9.668], [9.265, 6.181, 2.575], [3.422, 0.05, 10.181], [1.041, 3.837, 5.098], [4.499, 2.759, 10.255], [9.657, 5.855, 10.952], [3.686, 10.05, 3.611], [4.91, 1.025, 8.188], [0.626, 1.521, 3.163], [10.316, 8.565, 6.284], [1.489, 7.902, 7.755], [7.611, 0.185, 8.603], [3.585, 3.834, 8.257], [7.142, 11.205, 3.589], [6.17, 3.495, 8.265], [7.83, 7.77, 7.212], [9.653, 8.584, 0.092], [7.712, 10.333, 1.057], [8.514, 2.504, 8.908], [3.637, 9.437, 7.083], [0.92, 10.881, 10.745], [10.508, 3.617, 6.689], [9.378, 4.493, 4.519], [7.086, 7.263, 9.398], [0.185, 4.757, 2.808], [3.089, 1.022, 2.296], [10.843, 10.389, 4.444], [2.379, 3.413, 2.801], [7.944, 3.409, 6.435], [8.253, 9.917, 5.672]], "Si": [[1.766, 7.493, 9.295], [9.793, 4.706, 2.974], [8.98, 0.948, 9.043], [2.355, 10.158, 10.815], [4.692, 8.845, 4.029], [7.741, 3.632, 8.011], [3.802, 5.972, 4.826], [6.926, 10.594, 5.063], [0.66, 0.715, 7.695], [7.573, 3.229, 1.619], [9.321, 3.316, 5.609], [1.839, 2.007, 2.199], [0.065, 8.93, 5.009], [8.452, 8.897, 1.128], [10.07, 7.31, 10.376], [4.943, 3.931, 9.198], [3.771, 10.793, 2.159], [1.513, 4.459, 3.672], [6.86, 0.154, 1.988], [5.499, 7.022, 9.502], [2.74, 5.138, 7.725], [6.198, 0.095, 7.77], [2.042, 9.213, 7.01], [9.461, 7.518, 3.443], [8.712, 8.409, 6.036]], "Ti": [[5.694, 7.312, 1.265], [3.552, 1.532, 9.254], [9.15, 4.235, 10.312], [0.196, 1.473, 10.565], [11.063, 0.939, 4.659]]}}, "run_times": ["melt and quench on the learned potential PET-MAD-S 1.6 (with VASP's single points, to correct its pressure), 6 runs (100 to 101 atoms): 5,429 to 6,992 s each on 4 vCPUs (AMD EPYC).", "r²SCAN+rVV10 relaxation in VASP, 6 runs (100 to 101 atoms): 434 to 1,017 s each on 16 vCPUs (AMD EPYC, Intel Xeon).", "r²SCAN response to a field in VASP, 4 runs (100 atoms): 1,118 to 1,840 s each on 16 vCPUs (AMD EPYC, Intel Xeon).", "r²SCAN response to a field in VASP (again, by damped steps, as the Born charges had missed their sum rule), 2 runs (100 atoms): 2,471 to 2,937 s each on 16 vCPUs (AMD EPYC).", "r²SCAN+rVV10 force constants in VASP, 4 runs (100 atoms): 482 to 1,078 s each on 16 vCPUs (AMD EPYC, Intel Xeon).", "r²SCAN+rVV10 elastic constants in VASP, 6 runs (100 to 101 atoms): 1,138 to 1,689 s each on 16 vCPUs (AMD EPYC, Intel Xeon).", "HSE06 levels in VASP, 4 runs (100 atoms): 153 to 273 s each on 16 vCPUs (AMD EPYC, Intel Xeon).", "r²SCAN optical spectrum in VASP, 4 runs (100 atoms): 602 to 825 s each on 16 vCPUs (AMD EPYC)."]}